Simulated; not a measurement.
{"material": "amorphous Al₆₆Y₃₄ oxide", "nominal_atomic_percent": {"Al": 26.4, "O": 60.0, "Y": 13.6}, "how_its_cells_were_made": "The learned potential PET-MAD-S 1.6 cooled 6 melts of about 100 atoms (starting temperature 3400 to 4100 K) at 76 to 91 K/ps, with its pressure corrected to DFT's, to 45% of their starting temperature, and then to 300 K in a few ps. VASP, in r²SCAN+rVV10 without spin, then relaxed each glass's atoms and volume at 0 K. Springs kept the hot anions from pairing. So fast a quench leaves more disorder than a real glass has, and the composition may really crystallise or unmix.", "cell": "Number 2 of 6. One cell's values scatter about the glass's.", "atoms_in_the_cell": {"Al": 27, "O": 60, "Y": 13}, "structure": {"method": "A learned potential's quench, last relaxed in r²SCAN+rVV10 by our DFT code.", "cubic_cell_side_angstrom": 10.612, "positions_angstrom": {"Al": [[3.43, 4.33, 7.25], [5.84, 0.92, 4.74], [4.63, 8.97, 2.13], [4.07, 8.64, 5.35], [9.89, 6.21, 1.84], [4.93, 5.66, 4.35], [5.87, 6.82, 1.43], [6.0, 3.58, 6.45], [1.0, 4.84, 8.06], [3.49, 1.73, 5.72], [8.93, 5.67, 6.9], [3.47, 7.2, 7.19], [7.41, 9.95, 2.09], [3.17, 6.99, 10.32], [3.9, 3.18, 2.99], [10.18, 2.23, 7.85], [1.46, 4.5, 0.29], [8.58, 2.65, 5.42], [1.33, 9.5, 0.38], [1.4, 2.16, 1.52], [7.44, 2.21, 8.58], [6.56, 2.13, 2.57], [10.36, 8.97, 3.0], [4.07, 0.1, 10.48], [9.29, 3.21, 2.52], [2.48, 1.72, 9.03], [6.96, 9.84, 9.65]], "O": [[1.03, 0.48, 1.59], [2.38, 5.76, 7.3], [0.28, 4.79, 9.66], [1.82, 1.3, 5.11], [10.37, 8.99, 7.36], [8.55, 7.2, 5.98], [3.76, 4.91, 3.3], [9.15, 6.62, 0.34], [2.46, 8.49, 6.41], [9.47, 1.27, 6.5], [7.1, 2.34, 4.34], [5.01, 8.37, 6.94], [10.28, 9.61, 10.36], [4.15, 7.49, 1.18], [6.16, 4.83, 5.23], [4.15, 10.44, 5.3], [5.23, 9.63, 9.69], [4.37, 1.86, 4.02], [1.19, 5.85, 4.5], [4.06, 6.76, 5.38], [3.07, 0.98, 7.4], [4.07, 6.99, 8.85], [8.03, 2.35, 1.67], [0.29, 3.59, 7.01], [3.91, 10.43, 1.59], [4.3, 1.6, 9.61], [0.87, 5.49, 1.68], [2.43, 10.5, 9.96], [9.65, 7.34, 3.19], [3.71, 8.59, 3.58], [6.72, 10.35, 5.71], [7.55, 2.95, 6.98], [10.5, 6.19, 7.51], [9.08, 2.4, 9.23], [7.15, 0.47, 8.39], [5.2, 3.02, 1.8], [6.27, 5.91, 0.01], [5.25, 1.96, 6.33], [9.08, 10.02, 2.51], [5.1, 4.53, 7.71], [2.26, 2.82, 0.19], [6.67, 3.24, 9.72], [3.04, 5.32, 0.2], [6.03, 6.31, 3.09], [8.0, 5.53, 8.35], [6.3, 0.38, 2.96], [10.47, 2.94, 1.25], [1.66, 7.86, 10.16], [9.83, 2.67, 4.07], [2.19, 2.76, 2.92], [2.56, 3.53, 8.52], [8.8, 4.89, 2.38], [0.79, 1.27, 8.56], [0.58, 9.4, 4.53], [7.55, 10.56, 0.45], [7.72, 8.51, 8.77], [3.16, 3.52, 5.76], [1.27, 8.65, 2.07], [6.35, 8.54, 1.84], [8.9, 4.55, 5.53]], "Y": [[1.09, 3.64, 4.85], [9.54, 0.89, 0.45], [8.37, 4.57, 10.3], [4.63, 3.7, 10.23], [6.24, 6.81, 8.5], [8.36, 9.71, 6.82], [2.35, 6.6, 2.86], [0.46, 7.47, 5.76], [7.96, 6.0, 4.19], [10.1, 7.73, 9.3], [2.36, 10.58, 3.44], [1.19, 10.54, 6.75], [5.04, 10.58, 7.49]]}}, "density": {"method": "The volume that VASP's r²SCAN+rVV10 gave after the learned potential's quench.", "known_error": "It was 4% from the measured density (root mean square) in 45 oxide glasses and dense films.", "g_per_cm3": 3.95}, "thermal_conductivity": {"method": "Calculated by the harmonic theory of Allen and Feldman, in r²SCAN+rVV10 without spin, by our plane-wave PAW DFT code. That relaxed the cell's atoms again at its volume, to 0.003 eV/Å, and found its force constants by perturbation theory, at 500 eV and Γ. They were interpolated to 4×4×4 wavevectors, with the long-ranged forces of the Born charges. A mode's diffusivity sums its couplings to the others by the heat flux, and we gave that sum's delta function a Gaussian's standard deviation of 1.3 meV, which is four spacings of the lower half of the modes. The modes have Bose–Einstein statistics, and the structure is frozen at every temperature. Anharmonicity, the long free paths of sound waves, any electrons' heat and a film's interfaces are left out.", "known_error": "It usually reads low, and it failed its check on films. For about 55 bulk oxide glasses at room temperature, it gave a median 0.8 of the measured value, and 0.65 to 1.1 for eight in ten. About a quarter of those were measured as diffusivities, which we multiplied by our own heat capacities. For 19 oxide and nitride films the median was 0.8 too, but that range was 0.5 to 1.6, and it predicted the changes between one laboratory's films no better than assuming none. In–Zn and In–Ga–Zn oxides read 0.45 to 0.75, and no oxide of Hf or Zr could be checked. Other temperatures are nearly unchecked, and the cold values can be much lower still, as Si₃N₄'s was at 100 K.", "at_300_k_w_per_m_k": 1.08, "along_x_y_and_z_at_300_k_w_per_m_k": [1.14, 1.08, 1.02], "by_temperature_w_per_m_k": {"100 K": 0.47, "150 K": 0.696, "200 K": 0.865, "250 K": 0.988, "300 K": 1.08, "400 K": 1.19, "500 K": 1.26, "600 K": 1.3}}, "dielectric_response": {"method": "Perturbation theory in r²SCAN+rVV10 by our DFT code, on a shifted 2×2×2 mesh, with the ions' part from the harmonic modes at Γ. One soft mode can dominate that part in a cell.", "known_error": "These weren't themselves checked against measurements. In 356 oxide cells both constants were a median 2% above those of a method in VASP, whose static constant erred by about 25% against measured oxides. That one was 1.6 to 1.8 times too high for five of nine films with much La or Zr, and only 0.4 to 0.6 of the four highest measured constants, those of Nb₂O₅, SrTa₂O₆, LaLuO₃ and a bismuth borate.", "electronic_dielectric_constant": 3.22, "static_dielectric_constant": 13.9, "mean_born_charges_e": {"Al": 2.71, "O": -2.02, "Y": 3.71}}, "run_times": ["r²SCAN+rVV10 relaxation, perturbation theory with a field and Allen–Feldman sums in our DFT code (100 atoms): 432 s on 16 vCPUs (AMD EPYC)."]}